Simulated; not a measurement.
{"formula": "Y3ScRh4", "space_group": "P4/mmm", "property": "plasma frequency and Fermi velocity", "method": {"name": "r²SCAN", "program": "The DFT code and BoltzTraP2 26.3.1", "known_error": "In our tests on 28 metals, its plasma frequencies missed the measured ones by 13% in the median and were mostly too high, most of all in the magnets Fe and FeSn, at 1.7 and 2.6 times the measured."}, "notes": ["BoltzTraP2 interpolated the bands from 15600 irreducible k-points. The sums over the Fermi surface are at 300 K, without spin–orbit coupling. The plasma frequency is Drude's, unscreened. All electrons are taken to have one mean free path λ, which isn't calculated. Correlations that make electrons heavier are left out."], "values": {"plasma_frequency_eV": 4.57, "rms_fermi_velocity_1e5_m_per_s": 6.16, "resistivity_times_mean_free_path_1e-16_ohm_m2": 15.7, "lowest_plasma_frequency_eV": 4.37, "highest_plasma_frequency_eV": 4.96, "resistivity_times_mean_free_path_along_best_axis_1e-16_ohm_m2": 13.9, "resistivity_times_mean_free_path_along_worst_axis_1e-16_ohm_m2": 16.8}, "structure": {"cell": {"a": 3.34, "c": 13.681}, "sites": [["Y", "1a", 0, 0, 0], ["Y", "2g", 0, 0, 0.2563], ["Sc", "1b", 0, 0, 0.5], ["Rh", "2h", 0.5, 0.5, 0.1287], ["Rh", "2h", 0.5, 0.5, 0.3875]], "relaxed_in": "r²SCAN", "starting_structure": "a calculated one from the Alexandria database"}, "ground_state": {"method": "r²SCAN", "program": "dft", "energy_above_hull_meV_per_atom": 21, "magnetic_order": "none"}, "notes_on_the_results": {"notes": ["The plasma frequency is 4.37 eV in the ab plane and 4.96 along c, with a root mean square of 4.57. On their own k-mesh, these sums have 0.40 states per eV and atom at the Fermi level.", "The resistivity times λ is 16.8 × 10⁻¹⁶ Ω m² in the ab plane and 13.9 along c, with a harmonic mean of 15.7."]}, "run_times": {"this_property": ["r²SCAN single point with band energies, 2 runs (8 atoms, 288 k-points): 15 s (bands at 63 k-points) and 21 s (bands at 144 k-points) on 4 vCPUs (AMD EPYC).", "r²SCAN single point with band energies, 27 runs (8 atoms, 288 k-points): from 10 s (bands at 320 k-points) to 24 s (bands at 1,300 k-points) on 16 vCPUs (AMD EPYC), summing to 8.4 min.", "BoltzTraP2, band interpolation and Boltzmann transport, 5 runs (8 atoms, 9 bands): from 15 s (360 irreducible k-points) to 41 s (2,175 irreducible k-points) on 4 vCPUs (AMD EPYC), summing to 1.8 min.", "BoltzTraP2, band interpolation and Boltzmann transport, 2 runs (8 atoms, 9 bands): 3.2 min (5,740 irreducible k-points) and 24 min (15,600 irreducible k-points) on 32 vCPUs.", "Together these used 17 vCPU-hours."]}}